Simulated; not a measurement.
{"film": "RhAl", "face": "RhAl(110)", "precursor": "Rh(CH2CHCH2)(CO)2", "co_reactants": ["AlI3", "H2"], "about": "A calculated cycle of thermal atomic layer deposition (ALD), in growth on one face of the film itself, so it says nothing of nucleation on another material. Its values are calculated, and use a measurement only where they say so. The precursor and the process may never have been tried, and volatility wasn't calculated. * marks an adsorbed species, (g) a gas and (s) a solid. Formulas show which atoms are joined, and no multiple bonds.", "caveat": "In rev-vdW-DF2's tests of this slab with Cl, CO and an adatom, a finer k-mesh than the energies' moved an energy of adsorption by up to 0.04 eV (2.3%), a wider cell (where the site was the same) by 0.009 eV (0.5%), and more held layers by 0.06 eV (3.7%), where the percentages are of those energies' mean size.", "series": ["Thermal ALD on RhAl(110) with AlI3 and then H2, in which the metal's precursor changes", "Thermal ALD on RhAl(110) from Rh(CH2CHCH2)(CO)2, in which the co-reactant changes", "Thermal ALD from Rh(CH2CHCH2)(CO)2 and AlI3 and then H2, in which the film or its face changes"], "conditions": "Rh(CH2CHCH2)(CO)2 at 10 Pa for 2 s, then AlI3 at 100 Pa for 10 s, then H2 at 100 Pa for 10 s, each followed by 5 s in vacuum. Single AlI3 units are in equilibrium with larger molecules, which are taken to land as such units with no barrier.", "method": {"slab": "The slab was cut from the crystal at rev-vdW-DF2's lattice (a = 2.990 Å), and is 6.4 Å thick, with its lowest 50% of atoms held and Al and Rh outermost. In rev-vdW-DF2 it had the lowest surface energy of 8 endings of 5 low-index faces that aren't polar, each in its smallest cell, at chemical potentials midway between those of the film's equilibria with its two neighbouring solids.", "dft": "Plane-wave PAW DFT in our DFT code. Each adsorbed fragment and each step was calculated alone on a slab about 11 to 14 Å wide. Learned potentials proposed poses and paths, and rev-vdW-DF2 gave the structures and the adsorbates' harmonic vibrations. r²SCAN+rVV10, optB88-vdW and RPBE are single points on those. optB88-vdW is close kin to rev-vdW-DF2, so their agreement shows little. RPBE has no dispersion, and can leave a molecule unbound on those structures, which acts as a false barrier to its landing, so its kinetics means little for bulky precursors.", "network": "The steps were listed by rule: the loss of each ligand, the scissions of small fragments, chosen transfers of H and of ligands, and the ways to volatile products. A step outside that list may be faster. A metal complex or silane that any of our cycles doses is taken only in the pose in which it lands, even where a step makes it on the face. Some have a form that is lower by 0.2 to about 2 eV, so such a step can be far too slow. A larger ligand breaks down only by the one or two routes that a rough search with the learned potential PET-MAD found easiest, and takes H in one order. That choice matters: for one Ru precursor, adding other cycles' carbon fragments cut the growth 7 to 600 times, and the precursor's own deposition thousands of times. The co-reactant by itself runs on all this cycle's steps, which depend on the precursor's ligands, so its own deposit, and whether growth counts as self-limited, can differ greatly between cycles on one face.", "rates": "Harmonic transition-state theory, on the adsorbates' own modes less a saddle's lowest, with those under 50 cm⁻¹ raised to that, and ideal gases with their full entropy. There's no tunnelling, and equivalent paths count once. Diffusion and a molecule's landing in its adsorbed state are assumed to have no barrier. An atom joins or leaves a solid, with no barrier, as a bare adatom. On a flat face a lone one usually lies well above the solid, so the last ligand may leave more easily at a real step or island. A metal atom can also do so with one of the face's O, as at a kink, and in a further run with one halogen. Either can give etching, which may or may not be real. Where DFT's layers of a compound film's own elements, or of Al or Zn, gather into islands, atoms also pass straight between those and the solids, which can speed etching as well as growth, though a step's values are a lone adatom's. Other atoms first have to leave theirs.", "simulation": "Our own mean-field rate equations, with 15 sites a nm² and nothing fitted to measurements, ran from the clean face for up to 100 cycles. Residues can go on building up for thousands, so even a growth that isn't marked as still changing may later fall, or stop. By-products never return, one with a metal, Si or B but no C or H leaves no faster than its vapour pressure in that functional allows (where it isn't also a reactant, and the calculated solids and 100 Pa of O2 can make it up; RPBE's is often many powers of ten above the others', and can give false etching), and the face keeps its structure. In a cycle, residues stay on top and block the face, and a solid that their chemical potentials favour is only noted. The precursor was also run by itself, on the steps that all its cycles on this face share, and once more with its metal's carbides, nitrides, oxides and phosphides free to grow and one atomic layer of the film within reach. Any carbon of its own can also become graphite, with no barrier, in a third such run, and in no other. In those three its own O, and its N except on a nitride, are crowded as its other fragments are. No other solid has a surface of its own, so the model can miss the growth of an oxide that ends a real window. The cycles ended sooner only where they repeated exactly, or were very slow to integrate. Any others are marked as still changing if their deposit varied by over 5% plus 0.005 atoms a nm² in the last 30, unless they swing. A swing's mean can depend on the time steps. The metal and each calculated compound of the film's two elements can grow, with no barrier to nucleation or to mixing, though a bare metal atom reaches a compound only through its pure solid, and one atomic layer of the earlier film can react in each cycle, or in the whole of a reactant's run by itself. Many windows rest on that depth. Bare foreign adatoms that are under 1e-20 a site name no solid, unless the face also holds islands of them, or bare carbon chains.", "crowding": "A fragment's binding weakens as in DFT's layers of it, or of one with the same two or more atoms other than H, and steeply beyond the densest, which a small cell can make too sharp for a large ligand. Any other, and NH3, is raised by the layer's spreading pressure times its van der Waals footprint, and if it's volatile by at most its binding. Any attraction in DFT's layers is left out, unless single atoms gather into islands. A gas with a calculated vapour pressure counts as volatile above 1e-4 Pa, a sharp switch that can itself start or stop the growth. Only this cycle's own layers lend their curves, so another cycle on this face may crowd the same fragment differently. A molecule that may lie on top of the layer takes almost no room, so one that evaporates slowly can pile up past a layer. A metal complex's saddle is raised as its reactants are, and any other by the mean of its two sides. There are no hydrogen bonds between unlike species, so NH3 and H2O are hindered too much. In 5678 of our rev-vdW-DF2 calculations of a fragment or a saddle in a layer of another, made after this rule was chosen, the mean rise was 0.52 eV, and 0.80 eV by this rule, whose mean error was 0.50 eV (77% of the rises' mean size). 40% of those layers were of O, CO, Cl or F, and 75% on pure metals. A full layer can jam, since a step's products need their whole size in it, which can give a false lack of growth. Growth can be very sensitive to those sizes: making one residue 7% smaller cut one cycle's a hundredfold, and giving fragments that differ only in H their own sizes, in place of one, moved some onsets by over 200 K, in several functionals alike. The model also assumes that H crowds only H, that bare metal atoms crowd only each other, that a co-reactant's own O, N, halogen, Si, B, Al or Zn species crowd only each other (but for O beside a halide or oxide precursor), and that all the rest crowd each other. In DFT's layers those groups do crowd each other. The assumption stands in for a real layer's defects and for reactions on top of it, so the groups' amounts can add up to more than a real face holds. One further run has a single group. Where a layer was calculated in two cells, and its lone fragment binds more strongly in the wider one than in the narrower, that gain is left out, as is any smaller repulsion."}, "checks_against_measurements": ["This model missed our pass mark against published processes (70% of each outcome right, and temperatures within 50 K, better than guessing their median and 75% in order). So did an earlier version, whose cases guided its changes. It ran at its own doses, on flat faces, and is fitted to no case, but wasn't built blind to any. Growth counted, self-limited or not, at any temperature that the paper tried, unless one foreign solid stayed favoured. The figures are rev-vdW-DF2's. Its new cases are too few for a pass. Of 6 processes that grew the metal, it grew it in 3, but all of those are just old cases with one more dose. In 6 that grew an oxide or a nitride, it grew no metal, but nothing else either. For 7 precursors, its temperatures of decomposition were a mean 219 K from the published ones (42% of the absolute temperature; +162 K with its sign), or 120 K (23%; +40 K) if their carbon can become graphite, against 85 K for guessing their median. Many of the published ones are only upper bounds, and one is disputed. On the old cases, which are no test of the changes, it grew the metal in 19 of the 24 that did (RPBE in 4, and rev-vdW-DF2 in 2 if every adsorbate crowds every other), and wrongly in 3 of the 11 that didn't. It was off by 78 K (16%; +58 K) in 18 lowest reported temperatures of growth, against 47 K for guessing, and by 267 K (50%; +255 K) in 8 of decomposition, or 126 K (24%; +37 K) with graphite, against 86 K. Temperatures outside 50 to 650 °C count as those ends, and without graphite 9 of the 15 precursors didn't decompose below 650 °C. Most of the processes that grew the metal burn the ligands of Ru, Rh or Ir, and none confirms the model's growth from a chloride, or of a silicide or an aluminide.", "Against the tabulated enthalpies of 26 whole reactions of 12 precursors (halides, carbonyls and RuO₄), for each molecule of precursor, the mean absolute error was 1.57 eV (47% of the mean size) in rev-vdW-DF2, 1.59 (47%) in r²SCAN+rVV10, 1.94 (57%) in optB88-vdW and 1.76 (52%) in RPBE. Every one was too far uphill in every method, so the methods' spread doesn't show this error. VASP repeated three of them in all but RPBE, and was a further 0.05 to 0.36 eV uphill (2% to 13% of the error). In rev-vdW-DF2, 93 differences between them of over 0.3 eV (5.1 on average) were 15% off, and 95% had the right sign. So rev-vdW-DF2 missed our pass mark (0.5 eV and 15%). For 3 that burn two precursors' ligands, the mean absolute error was 5.53 eV (8.9% of the mean size) in rev-vdW-DF2, 4.46 (7.1%) in r²SCAN+rVV10, 5.67 (9.1%) in optB88-vdW and 4.88 (7.8%) in RPBE. So rev-vdW-DF2 missed our pass mark (the same).", "Against 15 barriers of small molecules on Ru, Rh, Ir and NiAl, derived from measurements (three are those of functionals that match molecular beams, one of them RPBE), the mean absolute error was 0.41 eV (46% of the mean size) in rev-vdW-DF2, 0.50 (55%) in r²SCAN+rVV10, 0.35 (39%) in optB88-vdW and 0.16 (18%) in RPBE. On average rev-vdW-DF2 put the 7 from the gas 0.56 eV (77%) too low, the 5 splittings on the surface 0.29 eV (31%) too low and the 3 recombinations 0.28 eV (22%) too high. In rev-vdW-DF2, 29 differences between them of over 0.2 eV (0.87 on average) were 58% off, and 86% had the right sign. So rev-vdW-DF2 missed our pass mark (0.2 eV and 25%, with differences under 50% off and 85% right in sign). RPBE met it. Trends between faces are barely tested. No measured case had a halogen, a precursor or a large ligand, or was on Mo or a silicide.", "Against 9 binding energies of H, O and small molecules on Ru, Rh and Ir, derived from measurements, the mean absolute error was 0.33 eV (29% of the mean size) in rev-vdW-DF2, 0.49 (43%) in r²SCAN+rVV10, 0.33 (29%) in optB88-vdW and 0.29 (25%) in RPBE. In rev-vdW-DF2, all of them were too strong. RPBE's error is mostly that of NH₃ and two alkanes, which it binds too weakly or not at all. In rev-vdW-DF2, 7 differences between them of over 0.2 eV (0.61 on average) were 25% off, and 100% had the right sign. So rev-vdW-DF2 missed our pass mark (0.2 eV and 25%, with differences under 50% off and 85% right in sign). Trends between faces are barely tested. No measured case had a halogen, a precursor or a large ligand, or was on Mo or a compound."], "this_network": {"fragments": 68, "steps": {"with a saddle": 98, "with no saddle on their lowest proposed path": 1, "with an estimated top": 2, "dropped, since a fragment of theirs falls apart by itself": 1, "left out for want of a value": 1}, "layers": 14, "left_out": ["AlHI2* → AlI2* + H*"]}, "how_steps_are_given": "Each functional's list is the reaction energy and the barrier (electronic, in eV), and log10 of the rate constant per second at 200, 300 and 400 °C. All are for the bare face, and count from reactants that lie apart, so crowding changes them. A rate is the constant times each reactant's coverage, and a landing's is for one site at its dose's pressure. The bonds and the prefactor are rev-vdW-DF2's, and the prefactor goes with the electronic barrier at 300 °C. The lists of fastest steps rank only scissions, chosen transfers and desorption, and not additions or most other reverse steps, which may be faster.", "cycle": {"simulation": "rev-vdW-DF2's at 300 °C", "outcome": "self-limited growth", "its last cycle's balance for each Rh atom, to two figures, without traces but with side reactions, which an endless supply of gas can make huge": "Rh(CH2CHCH2)(CO)2(g) + AlI3(g) + 0.52 H2(g) → RhAl(s) + CH3CHCH2(g) + 2 CO(g) + 1.5 I2(g) + 0.049 HI(g)", "doubt": "For its gases to leave at 300 °C, the model's crowding has to weaken their binding: I2's by at least 2.1 eV. On a real face they may stay, or react in another way.", "route": "One closed route along that cycle's net flows, for one unit of RhAl. Others run beside it, so its net reaction needn't be the balance.", "net": {"reaction": "Rh(CH2CHCH2)(CO)2(g) + AlI3(g) + 1/2 H2(g) → RhAl(s) + CH3CHCH2(g) + 2 CO(g) + 3/2 I2(g)", "electronic energy, and free energy at 200, 300 and 400 °C with each gas at 1 bar, in eV": {"rev-vdW-DF2": [1.26, 0.01, -0.24, -0.49], "r²SCAN+rVV10": [1.37, 0.12, -0.14, -0.39], "optB88-vdW": [1.36, 0.11, -0.15, -0.4], "RPBE": [1.42, 0.17, -0.09, -0.34]}, "agreement": "The functionals agree on the sign at 300 °C, where they differ by up to 0.15 eV, or 97% of its mean size.", "by_other_methods": {"about": "Enthalpy at 298 K, partly from measurement. The gases and the solid's free atoms are in each method, in Gaussians, with rev-vdW-DF2's vibrations. The atoms condense by their elements' measured enthalpies of sublimation (CRC Handbook, 2000), and a compound forms from its elements in rev-vdW-DF2. It has no spin–orbit coupling, whose lowering of a heavy atom would put deposition further downhill. No rate or simulation uses it. Against the tabulated enthalpies of 12 reductions of gaseous halides and oxides by H₂, the mean absolute error was 0.46 eV (20% of the mean size) in ωB97M-V, 0.55 (23%) in ωB97M(2) and 0.35 (15%) in CCSD(T). So ωB97M-V missed our pass mark (0.5 eV and 15%). On the 26 reactions by which the slabs' methods were checked, the mean absolute error was 0.72 eV (21% of the mean size) in ωB97M-V, 0.85 (25%) in ωB97M(2) and 0.32 (9.4%) in CCSD(T). On the 3 that burn ligands, the mean absolute error was 1.68 eV (2.7% of the mean size) in ωB97M-V, 1.68 (2.7%) in ωB97M(2) and 0.32 (2.1%) in CCSD(T) (on the 1 that gave a value). No scored case had Rh or Ir.", "enthalpy_at_25_°C_eV": {"CCSD(T)": 0.95, "ωB97M-V": 0.48, "ωB97M(2)": 1.21}}}, "doses": [{"dose": "Rh(CH2CHCH2)(CO)2", "sum": "Rh(CH2CHCH2)(CO)2(g) → Rh(s) + 2/3 CH3CHCH2(g) + 1/3 CH2CCH* + 2 CO(g)", "steps": [{"step": "Rh(CH2CHCH2)(CO)2(g) → Rh(CH2CHCH2)(CO)2*", "rev-vdW-DF2": [-2.96, 0.0, 3.8, 3.7, 3.7], "r²SCAN+rVV10": [-3.33, 0.0, 3.8, 3.7, 3.7], "optB88-vdW": [-2.89, 0.0, 3.8, 3.7, 3.7], "RPBE": [-1.47, 0.0, 3.8, 3.7, 3.7]}, {"step": "Rh(CH2CHCH2)(CO)2* → Rh(CH2CHCH2)(CO)* + CO*", "rev-vdW-DF2": [-0.41, 0.28, 10.0, 10.5, 10.9], "r²SCAN+rVV10": [-0.46, 0.27, 10.1, 10.6, 11.0], "optB88-vdW": [-0.42, 0.26, 10.2, 10.7, 11.1], "RPBE": [-0.52, 0.2, 10.9, 11.3, 11.5], "bonds_at_the_saddle": "Rh–C 2.88 Å", "log10_prefactor": 13.0}, {"step": "Rh(CH2CHCH2)(CO)* → Rh(CH2CHCH2)* + CO*", "rev-vdW-DF2": [0.36, 0.7, 5.4, 6.6, 7.5], "r²SCAN+rVV10": [0.35, 0.63, 6.1, 7.2, 8.0], "optB88-vdW": [0.35, 0.75, 4.8, 6.2, 7.1], "RPBE": [0.2, 0.92, 3.1, 4.7, 5.8], "bonds_at_the_saddle": "Rh–C 2.52 Å", "log10_prefactor": 12.8}, {"step": "Rh(CH2CHCH2)* → Rh* + CH2CHCH2*", "times": "2/3", "note": "Its top is the highest of several saddles.", "rev-vdW-DF2": [0.28, 1.02, 2.6, 4.4, 5.7], "r²SCAN+rVV10": [0.32, 1.06, 2.2, 4.1, 5.4], "optB88-vdW": [0.31, 1.02, 2.7, 4.4, 5.7], "RPBE": [0.49, 1.31, -0.5, 1.9, 3.5], "bonds_at_the_saddle": "Rh–C 3.11 Å", "log10_prefactor": 13.4}, {"step": "Rh(CH2CHCH2)* → Rh(CH2CHCH)* + H*", "times": "1/3", "rev-vdW-DF2": [0.13, 0.71, 6.4, 7.5, 8.2], "r²SCAN+rVV10": [0.11, 0.67, 6.8, 7.8, 8.5], "optB88-vdW": [0.28, 0.87, 4.7, 6.1, 7.0], "RPBE": [0.54, 1.02, 3.1, 4.7, 5.8], "bonds_at_the_saddle": "C–H 1.68 Å", "log10_prefactor": 13.7}, {"step": "Rh(CH2CHCH)* → Rh* + CH2CHCH*", "times": "1/3", "rev-vdW-DF2": [0.7, 0.94, 3.5, 5.2, 6.5], "r²SCAN+rVV10": [0.66, 0.96, 3.3, 5.1, 6.3], "optB88-vdW": [0.64, 0.87, 4.3, 5.9, 7.0], "RPBE": [0.62, 0.9, 4.0, 5.6, 6.8], "bonds_at_the_saddle": "Rh–C 2.92 Å", "log10_prefactor": 13.5}, {"step": "CH2CHCH* → CH2CCH* + H*", "times": "1/3", "rev-vdW-DF2": [-0.43, 0.82, 5.6, 6.9, 7.9], "r²SCAN+rVV10": [-0.51, 0.85, 5.4, 6.7, 7.6], "optB88-vdW": [-0.33, 0.89, 4.9, 6.3, 7.3], "RPBE": [-0.35, 0.94, 4.4, 5.9, 7.0], "bonds_at_the_saddle": "C–H 1.49 Å", "log10_prefactor": 14.1}, {"step": "CH2CHCH2* + H* → CH3CHCH2*", "times": "2/3", "rev-vdW-DF2": [0.12, 0.78, 4.6, 6.1, 7.2], "r²SCAN+rVV10": [0.17, 0.81, 4.3, 5.9, 7.0], "optB88-vdW": [0.03, 0.81, 4.3, 5.9, 7.0], "RPBE": [-0.07, 0.76, 4.9, 6.3, 7.4], "bonds_at_the_saddle": "C–H 1.55 Å", "log10_prefactor": 13.0}, {"step": "CH3CHCH2* → CH3CHCH2(g)", "times": "2/3", "rev-vdW-DF2": [1.03, 1.03, 6.9, 8.6, 9.8], "r²SCAN+rVV10": [1.19, 1.19, 5.1, 7.2, 8.6], "optB88-vdW": [0.98, 0.98, 7.4, 9.0, 10.2], "RPBE": [0.2, 0.2, 13.0, 13.1, 13.1], "log10_prefactor": 17.7}, {"step": "CO* → CO(g)", "times": "2", "rev-vdW-DF2": [1.88, 1.88, -3.6, -0.3, 2.0], "r²SCAN+rVV10": [2.06, 2.06, -5.5, -1.9, 0.7], "optB88-vdW": [1.81, 1.81, -2.9, 0.3, 2.5], "RPBE": [1.52, 1.52, 0.2, 2.9, 4.7], "log10_prefactor": 16.3}, {"step": "Rh* → Rh(s)", "reaction_energy_eV": {"rev-vdW-DF2": -1.04, "r²SCAN+rVV10": -1.07, "optB88-vdW": -0.93, "RPBE": -0.76}}]}, {"dose": "AlI3", "sum": "Rh(s) + AlI3(g) → RhAl(s) + 3/2 I2(g)", "steps": [{"step": "AlI3(g) → AlI3*", "rev-vdW-DF2": [-3.07, 0.0, 4.6, 4.6, 4.5], "r²SCAN+rVV10": [-3.33, 0.0, 4.4, 4.6, 4.5], "optB88-vdW": [-2.98, 0.0, 4.6, 4.6, 4.5], "RPBE": [-1.58, 0.0, 4.6, 4.6, 4.5]}, {"step": "AlI3* → AlI* + 2 I*, with no saddle by assumption", "note": "Many starts of AlI3* fell apart as they relaxed on the learned potential PET-MAD, so the simulation lets it split and rejoin with no saddle, beside any path that has one. DFT didn't test that.", "reaction_energy_eV": {"rev-vdW-DF2": -0.83, "r²SCAN+rVV10": -0.97, "optB88-vdW": -0.76, "RPBE": -1.03}}, {"step": "AlI* → Al* + I*", "rev-vdW-DF2": [0.01, 0.44, 7.6, 8.4, 9.0], "r²SCAN+rVV10": [0.03, 0.5, 7.0, 7.9, 8.5], "optB88-vdW": [0.09, 0.46, 7.3, 8.2, 8.8], "RPBE": [0.42, 0.71, 4.8, 6.1, 7.0], "bonds_at_the_saddle": "Al–I 2.74 Å", "log10_prefactor": 12.3}, {"step": "Rh(s) + Al* → RhAl(s)", "reaction_energy_eV": {"rev-vdW-DF2": -1.54, "r²SCAN+rVV10": -1.76, "optB88-vdW": -1.51, "RPBE": -1.76}}, {"step": "2 I* → I2(g)", "times": "3/2", "note": "No minimum was found for I2*, whose pieces stand for it.", "rev-vdW-DF2": [4.02, 4.02, -26.6, -19.3, -14.2], "r²SCAN+rVV10": [4.47, 4.47, -31.3, -23.2, -17.5], "optB88-vdW": [3.93, 3.93, -25.6, -18.5, -13.5], "RPBE": [3.08, 3.08, -16.5, -11.0, -7.1], "log10_prefactor": 16.1}]}, {"dose": "H2", "sum": "1/3 CH2CCH* + 1/2 H2(g) → 1/3 CH3CHCH2(g)", "steps": [{"step": "H2(g) → H2*", "times": "1/2", "rev-vdW-DF2": [-0.52, 0.0, 5.8, 5.7, 5.7], "r²SCAN+rVV10": [-0.71, 0.0, 5.8, 5.7, 5.7], "optB88-vdW": [-0.41, 0.0, 5.8, 5.7, 5.7], "RPBE": [-0.3, 0.0, 5.8, 5.7, 5.7]}, {"step": "H2* → 2 H*", "times": "1/2", "rev-vdW-DF2": [-0.47, 0.01, 13.0, 13.1, 13.1], "r²SCAN+rVV10": [-0.49, 0.0, 13.0, 13.1, 13.1], "optB88-vdW": [-0.45, 0.03, 13.0, 13.1, 13.1], "RPBE": [-0.43, 0.02, 13.0, 13.1, 13.1], "bonds_at_the_saddle": "H–H 1.18 Å", "log10_prefactor": 13.2}, {"step": "CH2CCH* + H* → CH2CHCH*", "times": "1/3", "rev-vdW-DF2": [0.43, 1.25, -0.3, 2.0, 3.7], "r²SCAN+rVV10": [0.51, 1.36, -1.5, 1.0, 2.8], "optB88-vdW": [0.33, 1.22, 0.0, 2.3, 3.9], "RPBE": [0.35, 1.29, -0.8, 1.6, 3.3], "bonds_at_the_saddle": "C–H 1.49 Å", "log10_prefactor": 13.0}, {"step": "CH2CHCH* + H* → CH2CHCH2*", "times": "1/3", "rev-vdW-DF2": [-0.54, 0.51, 7.3, 8.3, 9.0], "r²SCAN+rVV10": [-0.45, 0.56, 6.9, 7.9, 8.7], "optB88-vdW": [-0.61, 0.52, 7.3, 8.3, 9.0], "RPBE": [-0.67, 0.51, 7.3, 8.4, 9.1], "bonds_at_the_saddle": "C–H 1.65 Å", "log10_prefactor": 12.8}, {"step": "CH2CHCH2* + H* → CH3CHCH2*", "times": "1/3", "values": "as above"}, {"step": "CH3CHCH2* → CH3CHCH2(g)", "times": "1/3", "values": "as above"}]}]}, "competing_reactions": {"fastest_steps_of_each_reactant_and_ligand": {"Rh(CH2CHCH2)(CO)2*": [{"step": "Rh(CH2CHCH2)(CO)2* → Rh(CH2CHCH2)(CO)* + CO*", "values": "as above"}, {"step": "Rh(CH2CHCH2)(CO)2* → Rh(CO)2* + CH2CHCH2*", "rev-vdW-DF2": [-0.3, 0.53, 8.6, 9.5, 10.1], "r²SCAN+rVV10": [-0.29, 0.51, 8.8, 9.6, 10.2], "optB88-vdW": [-0.26, 0.51, 8.8, 9.6, 10.2], "RPBE": [-0.15, 0.77, 6.0, 7.3, 8.3], "bonds_at_the_saddle": "Rh–C 2.81 Å", "log10_prefactor": 14.1}, {"step": "Rh(CH2CHCH2)(CO)2* + H* → Rh(CO)2* + CH3CHCH2*", "note": "Its top is the highest of several saddles.", "rev-vdW-DF2": [-0.18, 0.76, 4.7, 6.1, 7.1], "r²SCAN+rVV10": [-0.12, 0.84, 3.9, 5.4, 6.5], "optB88-vdW": [-0.23, 0.78, 4.5, 6.0, 7.0], "RPBE": [-0.22, 0.97, 2.5, 4.3, 5.6], "bonds_at_the_saddle": "Rh–C 2.26 Å, C–H 1.65 Å", "log10_prefactor": 12.8}, {"step": "Rh(CH2CHCH2)(CO)2* → Rh(CH2CHCH2)(CO)2(g)", "rev-vdW-DF2": [2.96, 2.96, -12.1, -6.8, -3.1], "r²SCAN+rVV10": [3.33, 3.33, -16.1, -10.0, -5.8], "optB88-vdW": [2.89, 2.89, -11.4, -6.2, -2.6], "RPBE": [1.47, 1.47, 3.7, 6.3, 8.1], "log10_prefactor": 19.2}], "AlI3*": [{"step": "AlI3* → AlI* + 2 I*, with no saddle by assumption", "values": "as above"}, {"step": "AlI3* → AlI2* + I*", "note": "Its lowest proposed path had no saddle. Any further barrier is the height of a pose on that path over the lowest one.", "rev-vdW-DF2": [-0.28, 0.0, 12.3, 12.2, 12.2], "r²SCAN+rVV10": [-0.33, 0.0, 12.6, 12.5, 12.4], "optB88-vdW": [-0.25, 0.0, 12.5, 12.4, 12.3], "RPBE": [-0.51, 0.0, 13.0, 13.1, 13.1], "log10_prefactor": 12.2}, {"step": "AlI3* → AlI3(g)", "rev-vdW-DF2": [3.07, 3.07, -14.8, -9.3, -5.5], "r²SCAN+rVV10": [3.33, 3.33, -17.6, -11.6, -7.5], "optB88-vdW": [2.98, 2.98, -13.9, -8.6, -4.9], "RPBE": [1.58, 1.58, 1.0, 3.7, 5.6], "log10_prefactor": 17.6}], "H2*": [{"step": "H2* → 2 H*", "values": "as above"}, {"step": "H2* → H2(g)", "rev-vdW-DF2": [0.52, 0.52, 9.4, 10.3, 10.9], "r²SCAN+rVV10": [0.71, 0.71, 7.3, 8.5, 9.4], "optB88-vdW": [0.41, 0.41, 10.5, 11.2, 11.6], "RPBE": [0.3, 0.3, 11.7, 12.1, 12.5], "log10_prefactor": 14.8}], "CH2CHCH2*": [{"step": "CH2CHCH2* → CH2CHCH* + H*", "rev-vdW-DF2": [0.54, 1.05, 3.1, 4.8, 6.0], "r²SCAN+rVV10": [0.45, 1.0, 3.7, 5.3, 6.4], "optB88-vdW": [0.61, 1.13, 2.3, 4.1, 5.4], "RPBE": [0.67, 1.18, 1.8, 3.7, 5.1], "bonds_at_the_saddle": "C–H 1.65 Å", "log10_prefactor": 14.1}], "CO*": [{"step": "CO* → CO(g)", "values": "as above"}, {"step": "CO* → C* + O*", "rev-vdW-DF2": [1.41, 2.69, -16.0, -11.1, -7.7], "r²SCAN+rVV10": [1.41, 2.88, -17.9, -12.7, -9.0], "optB88-vdW": [1.26, 2.67, -15.8, -10.9, -7.5], "RPBE": [1.98, 3.08, -20.1, -14.5, -10.6], "bonds_at_the_saddle": "C–O 1.78 Å", "log10_prefactor": 12.6}]}, "the_precursor_alone": {"about": "One dose and purge of the precursor on the clean face at 400 °C, in rev-vdW-DF2's simulation.", "gases_given_off_less_taken_up_per_nm2": {"CO(g)": 9.9, "H2(g)": 5.1, "Rh(CH2CHCH2)(CO)2(g)": -5.0, "C2H2(g)": 0.96, "CH3CHCH2(g)": 0.77}, "left_on_each_nm2": {"CH2CCH*": 2.7, "C2*": 1.3, "Rh*": 0.51}, "one_of_its_routes": "Rh(CH2CHCH2)(CO)2(g) → Rh(s) + CH2CCH* + 2 CO(g) + H2(g)", "steps": [{"step": "Rh(CH2CHCH2)(CO)2(g) → Rh(CH2CHCH2)(CO)2*", "values": "as above"}, {"step": "Rh(CH2CHCH2)(CO)2* → Rh(CO)2* + CH2CHCH2*", "values": "as above"}, {"step": "Rh(CO)2* → Rh(CO)* + CO*", "rev-vdW-DF2": [0.37, 0.65, 6.3, 7.5, 8.4], "r²SCAN+rVV10": [0.34, 0.61, 6.8, 8.0, 8.8], "optB88-vdW": [0.32, 0.63, 6.5, 7.7, 8.5], "RPBE": [0.16, 0.62, 6.7, 7.8, 8.6], "bonds_at_the_saddle": "Rh–C 2.63 Å", "log10_prefactor": 13.3}, {"step": "CH2CHCH2* → CH2CHCH* + H*", "values": "as above"}, {"step": "CH2CHCH* → CH2CCH* + H*", "values": "as above"}, {"step": "Rh(CO)* → Rh* + CO*", "rev-vdW-DF2": [0.17, 0.42, 8.1, 8.8, 9.4], "r²SCAN+rVV10": [0.16, 0.38, 8.6, 9.2, 9.7], "optB88-vdW": [0.18, 0.46, 7.7, 8.5, 9.1], "RPBE": [0.15, 0.56, 6.6, 7.6, 8.4], "bonds_at_the_saddle": "Rh–C 2.50 Å", "log10_prefactor": 12.6}, {"step": "CO* → CO(g)", "times": "2", "values": "as above"}, {"step": "2 H* → H2*", "rev-vdW-DF2": [0.47, 0.48, 7.8, 8.9, 9.7], "r²SCAN+rVV10": [0.49, 0.49, 7.6, 8.8, 9.6], "optB88-vdW": [0.45, 0.48, 8.0, 9.1, 9.9], "RPBE": [0.43, 0.45, 8.3, 9.3, 10.0], "bonds_at_the_saddle": "H–H 1.18 Å", "log10_prefactor": 13.2}, {"step": "H2* → H2(g)", "values": "as above"}, {"step": "Rh* → Rh(s)", "values": "as above"}]}, "by_thermodynamics": {"about": "Each reactant's most favourable overall reaction by itself or with the film, whatever its rate, among the calculated solids and this network's gases, by rev-vdW-DF2's free energy at 300 °C.", "Rh(CH2CHCH2)(CO)2": {"reaction": "4/3 RhAl(s) + Rh(CH2CHCH2)(CO)2(g) → 2/3 Al2O3(s) + 7/3 Rh(s) + 15/4 C(s) + 5/4 CH4(g)", "electronic energy, and free energy at 200, 300 and 400 °C with each gas at 1 bar, in eV": {"rev-vdW-DF2": [-6.98, -6.38, -6.26, -6.13], "r²SCAN+rVV10": [-7.45, -6.85, -6.73, -6.6], "optB88-vdW": [-7.31, -6.71, -6.59, -6.46], "RPBE": [-4.57, -3.97, -3.85, -3.72]}, "agreement": "The functionals agree on the sign at 300 °C, where they differ by up to 2.88 eV, or 49% of its mean size."}, "AlI3": "none", "H2": "none"}, "decomposition_in_the_gas": {"method": "Single points in Gaussian bases in our DFT code, on PBE0-D3(BJ) structures, for the single steps that a search with the learned potential OrbMol-v2 found likeliest. Saddles have transition-state theory's rates, and bonds that break without one a ceiling, from rejoining at every collision. The rates are for 10 Pa of the vapour in 100 Pa of N2, and are forward ones alone, so less is lost where the products rejoin. Surfaces, chains and routes of several steps aren't counted, and can be far faster. Against 5 measured rates of silanes' and aluminium alkyls' eliminations at high pressure, the rates were off by a mean factor of 18.1 in ωB97M-V, 19.8 in PBE0-D3(BJ) and 86.0 in r²SCAN-D4. As free-energy barriers, in ωB97M-V, 8 differences between them of over 0.2 eV (0.68 on average) were 29% off, and 100% had the right sign. So ωB97M-V missed our pass mark (tenfold, with differences under 50% off and 85% right in sign). No transition metal's rate was checked, nor the slowing at low pressure. These rates aren't in the simulation.", "Rh(CH2CHCH2)(CO)2": {"fastest_at_400_°C": "Rh(CH2CHCH2)(CO)2 → Rh(CH2CHCH2)(CO) + CO", "log10 of a ceiling on the calculated channels' forward rate per second at 200, 300 and 400 °C": {"ωB97M-V": [-1.3, 1.8, 3.7], "PBE0-D3(BJ)": [-3.8, 0.0, 2.5], "r²SCAN-D4": [-5.3, -1.3, 1.5], "ωB97M(2)": [-3.3, 0.4, 2.8], "CCSD(T)": [-2.2, 1.2, 3.3]}}, "AlI3": {"fastest_at_400_°C": "AlI3 → AlI2 + I", "log10 of a ceiling on the calculated channels' forward rate per second at 200, 300 and 400 °C": {"ωB97M-V": [-21.0, -15.3, -11.3], "PBE0-D3(BJ)": [-20.9, -15.2, -11.2], "r²SCAN-D4": [-20.4, -14.8, -10.9], "ωB97M(2)": [-22.0, -16.1, -12.0], "CCSD(T)": [-21.9, -16.1, -12.0]}, "notes_on_the_results": {"doubts": ["The splitting of Al2I6 isn't counted as decomposition. In ωB97M-V, 14.1% of the formula units in 10 Pa are single AlI3 at 100 °C, and 100% at 400 °C. The total lacks their reactions with each other, and the oligomers' own channels."]}}, "H2": {"fastest_at_400_°C": "H2 → 2 H", "log10 of a ceiling on the calculated channels' forward rate per second at 200, 300 and 400 °C": {"ωB97M-V": [-39.8, -31.6, -25.8], "PBE0-D3(BJ)": [-38.0, -30.1, -24.5], "r²SCAN-D4": [-39.4, -31.3, -25.6], "ωB97M(2)": [-39.8, -31.6, -25.8], "CCSD(T)": [-40.2, -31.9, -26.1]}}}}, "simulated_growth": {"about": "Simulated every 25 °C. Growth is the metal's atoms a nm² in the last cycle, and counts from 0.15. It's unlimited, as in chemical vapour deposition, if it's over 30 or if a dose of the precursor by itself still deposits over a quarter as much after 200 to 1,900 s of it, on the shared steps, which lack any traps or routes that this cycle's add. That deposit may then still be changing, by tenfold or more. What one reactant deposits otherwise is named at about that share, and etching is a net loss of the metal. Such rates assume an endless supply of gas. Self-limited growth needn't be saturated, since the cycle may clear the residues that stop a reactant by itself. A window is where growth is self-limited, the metal's share of the deposit is within 9 at.% of the film's, the precursor doesn't go on depositing with its residues, and no foreign solid is named. One is named only if it's favoured at the end of every dose (in unlimited growth, of the precursor's), among the elements and the incomplete set of compounds, nearly all binary, that were calculated. The face also has to hold over one atom a nm² of each of its foreign elements, even if only in whole ligands, so a solid may be favoured within a window too. Of several, the one that gains most for each of its atoms is named, though another may be more stable. Where the cycles swing, and no solid passes that test in all of them, one that passes it in over half of them is named. All four functionals put every checked deposition from a halide, a carbonyl or RuO4 too far uphill, by about half of its enthalpy's mean size, so a lack of growth, or etching, may be false even where they agree.", "doubt": "The precursor's carbon has no sink in the model's main runs, so any that stays shuts the face, and limits the growth by assumption. A lack of deposition by the precursor alone, or a window's upper end, is therefore no sign that it's stable. In the other limit, if its carbon can also become graphite with no barrier, which may be too easy, the precursor alone first goes on depositing at 375 °C in rev-vdW-DF2. Only bare C atoms and chains become graphite, so any other fragments can jam the face, and delay that by over 100 K.", "rev-vdW-DF2": {"outcomes": {"50 °C": "no growth of RhAl, with solid Al2O3 favoured", "75 °C": "self-limited growth, off the film's composition, with solid Al2O3 favoured", "100 °C": "self-limited growth, off the film's composition", "125 °C": "self-limited growth", "150 to 175 °C": "self-limited growth, with solid Al2O3 favoured", "200 to 650 °C": "self-limited growth"}, "°C": [100, 150, 200, 250, 300, 350, 400], "Rh in a cycle": [0.88, 1.8, 4.1, 7.7, 6.5, 5.6, 5.0], "Al in a cycle": [0.079, 1.8, 4.1, 7.7, 6.5, 5.6, 5.0], "Rh from the precursor alone, with no sink for its carbon": [0, 0, 0, 0, 0, 0.023, 0.025], "Rh from the precursor alone, if its residues can form solids, and its carbon graphite, with no barrier": [0, 0, 0, 0, 0, 0.028, 5.0], "earlier_cycles_that_did_grow_where_the_last_doesn't,_if_ten_or_more": {"50 °C": 13}, "C left in broken ligands by its first dose": [0.21, 5.2, 6.9, 12, 12, 12, 11], "at_50_°C_where_the_cycles_give_no_growth": {"left_on_each_nm2": {"I*": 6.0, "Rh(CO)2*": 3.3, "H*": 0.94, "Rh(CH2CHCH2)(CO)*": 0.18}, "most_limiting_step": "CH2CHCH2* + H* → CH3CHCH2*, in the dose and purge of H2. Its barrier on the bare face is 0.78 eV. Made ten times faster both ways, it raises the growth a few cycles later from 0.022 to 1.2, the most of 5 tried that pile up no residue. Over the last 20 of 200 more cycles the mean growth is 1.6 with that haste, and 0.022 without."}}, "r²SCAN+rVV10": {"outcomes": {"50 °C": "no growth of RhAl, with solid Al2O3 favoured", "75 °C": "self-limited growth, off the film's composition, with solid Al2O3 favoured", "100 to 150 °C": "self-limited growth, off the film's composition", "175 to 200 °C": "self-limited growth, off the film's composition, with solid Al2O3 favoured", "225 °C": "self-limited growth, with solid Al2O3 favoured", "250 to 650 °C": "self-limited growth"}, "°C": [100, 150, 200, 250, 300, 350, 400], "Rh in a cycle": [0.24, 0.59, 3.1, 6.8, 8.7, 7.2, 5.8], "Al in a cycle": [0, 0.1, 2.1, 6.8, 8.7, 7.1, 5.8], "Rh from the precursor alone, with no sink for its carbon": [0.0062, 0.011, 0.0088, 0, 0, 0, 0.0093], "Rh from the precursor alone, if its residues can form solids, and its carbon graphite, with no barrier": [0.0062, 0.011, 0.0088, 0, 0, 0, 0.014], "still_changing_in_the_last_cycle": "125 °C", "C left in broken ligands by its first dose": [0.45, 4.3, 4.7, 9.2, 12, 12, 12], "at_50_°C_where_the_cycles_give_no_growth": {"left_on_each_nm2": {"H*": 5.9, "I*": 5.4, "Rh(CO)2*": 3.5, "AlI3*": 0.16}, "most_limiting_step": "Rh(CO)* → Rh* + CO*, in the dose and purge of AlI3. Its barrier on the bare face is 0.38 eV. Made ten times faster both ways, it raises the growth a few cycles later from 0.0061 to 0.026, the most of 10 tried that pile up no residue. Over the last 20 of 200 more cycles the mean growth is 0.026 with that haste, and 0.0061 without. It makes a bare adatom, which real growth may not need."}}, "optB88-vdW": {"outcomes": {"50 °C": "no growth of RhAl, with solid Al2O3 favoured", "75 to 100 °C": "self-limited growth, off the film's composition, with solid Al2O3 favoured", "125 to 150 °C": "self-limited growth, off the film's composition", "175 °C": "self-limited growth, with solid C favoured", "200 to 650 °C": "self-limited growth"}, "°C": [100, 150, 200, 250, 300, 350, 400], "Rh in a cycle": [3.0, 1.4, 5.8, 8.9, 7.1, 5.8, 5.4], "Al in a cycle": [0.03, 0.93, 5.8, 8.9, 7.1, 5.8, 5.4], "Rh from the precursor alone, with no sink for its carbon": [0, 0, 0, 0, 0, 0.026, 0.028], "Rh from the precursor alone, if its residues can form solids, and its carbon graphite, with no barrier": [0, 0, 0, 0, 0, 0.029, 5.5], "C left in broken ligands by its first dose": [0.0087, 6.9, 8.9, 12, 12, 12, 9.8], "at_50_°C_where_the_cycles_give_no_growth": {"left_on_each_nm2": {"I*": 6.0, "Rh(CH2CHCH2)(CO)*": 3.1, "H*": 0.11}, "most_limiting_step": "CO* → CO(g), in the dose and purge of Rh(CH2CHCH2)(CO)2. Its barrier on the bare face is 1.81 eV. Made ten times faster both ways, it raises the growth a few cycles later from 0.0018 to 0.003, the most of 11 tried that pile up no residue. Over the last 20 of 200 more cycles the mean growth is 0.003 with that haste, and 0.0018 without."}}, "RPBE": {"outcomes": {"50 to 150 °C": "no growth of RhAl", "175 °C": "self-limited growth", "200 to 225 °C": "self-limited growth, with solid C favoured", "250 to 650 °C": "self-limited growth"}, "°C": [100, 150, 200, 250, 300, 350, 400], "Rh in a cycle": [0.088, 0.089, 0.93, 4.5, 4.9, 5.1, 6.1], "Al in a cycle": [0.014, 0.089, 0.93, 4.5, 4.9, 5.1, 6.1], "Rh from the precursor alone, with no sink for its carbon": [0, 0, 0, 0, 0, 0.014, 0.011], "Rh from the precursor alone, if its residues can form solids, and its carbon graphite, with no barrier": [0, 0, 0, 0, 0, 0.24, 7.1], "still_changing_in_the_last_cycle": "75 to 100 °C", "earlier_cycles_that_did_grow_where_the_last_doesn't,_if_ten_or_more": {"100 °C": 79, "150 °C": 11}, "C left in broken ligands by its first dose": [0.091, 6.6, 12, 12, 12, 12, 9.8], "at_150_°C_where_the_cycles_give_no_growth": {"left_on_each_nm2": {"I*": 4.0, "CH2CCH*": 3.9}, "most_limiting_step": "H2* → H2(g), in the dose and purge of Rh(CH2CHCH2)(CO)2. Its barrier on the bare face is 0.30 eV. Made ten times faster both ways, it raises the growth a few cycles later from 0.089 to 0.16, the most of 9 tried that pile up no residue. Over the last 20 of 200 more cycles the mean growth is 0.17 with that haste, and 0.089 without."}}, "rev-vdW-DF2, if every adsorbate crowds every other": {"50 to 125 °C": "no growth of RhAl", "150 to 175 °C": "self-limited growth", "200 to 300 °C": "self-limited growth, off the film's composition", "325 to 425 °C": "self-limited growth", "450 to 650 °C": "unlimited growth, with solid C favoured"}, "rev-vdW-DF2, if a metal atom can join or leave the film with one halogen, as at a kink": {"50 °C": "no growth of RhAl, with solid Al2O3 favoured", "75 °C": "self-limited growth, off the film's composition, with solid Al2O3 favoured", "100 to 125 °C": "self-limited growth, off the film's composition", "150 °C": "self-limited growth, off the film's composition, with solid Al2O3 favoured", "175 °C": "self-limited growth, with solid Al2O3 favoured", "200 to 650 °C": "self-limited growth"}}, "one_simulated_cycle": {"about": "Cycle 21 of rev-vdW-DF2's simulation at 300 °C, on each nm². Only the largest amounts are given.", "doses": [{"dose": "Rh(CH2CHCH2)(CO)2", "gases_given_off_less_taken_up": {"CO(g)": 13, "Rh(CH2CHCH2)(CO)2(g)": -6.5, "H2(g)": 2.8, "CH3CHCH2(g)": 2.5, "C2H2(g)": 0.0063}, "left_after_its_purge": {"CH2CCH*": 4.0, "I*": 3.9, "Rh*": 0.25}, "change_in_solids": {"Rh(s)": 6.2}}, {"dose": "AlI3", "gases_given_off_less_taken_up": {"I2(g)": 9.5, "AlI3(g)": -6.5, "[AlI3]2(g)": -0.0083}, "left_after_its_purge": {"I*": 4.3, "CH2CCH*": 4.0, "RhI3*": 0.066}, "change_in_solids": {"RhAl(s)": 6.5, "Rh(s)": -6.2}}, {"dose": "H2", "gases_given_off_less_taken_up": {"H2(g)": -6.2, "CH3CHCH2(g)": 4.0, "HI(g)": 0.32, "I2(g)": 0.028, "AlI3(g)": 0.015}, "left_after_its_purge": {"I*": 4.0}, "change_in_solids": {}}]}, "simulated_window_up_to_400_°C": {"rev-vdW-DF2": "125 and 200 to 400 °C", "r²SCAN+rVV10": "250 to 400 °C", "optB88-vdW": "200 to 400 °C", "RPBE": "175 and 250 to 400 °C", "agreement": "All have one, and share 250 to 400 °C.", "rev-vdW-DF2, if every adsorbate crowds every other": "150 to 175 and 325 to 400 °C", "rev-vdW-DF2, if the steps whose tops weren't found have no barrier": "125 and 200 to 400 °C", "rev-vdW-DF2, if a metal atom can join or leave the film with one halogen, as at a kink": "200 to 400 °C", "what the precursor's own deposition leaves of each window if its carbon can also become graphite with no barrier": {"rev-vdW-DF2": "125 and 200 to 350 °C", "r²SCAN+rVV10": "250 to 400 °C", "optB88-vdW": "200 to 375 °C", "RPBE": "175 and 250 to 350 °C"}, "caveat": "Within rev-vdW-DF2's window, a long dose of the precursor by itself favours solid C. It might go on decomposing on that solid, which the model can't show, so a real window may end far lower.", "solids_within_a_cycle": "At 300 °C rev-vdW-DF2 favours solid C after Rh(CH2CHCH2)(CO)2, by 1.91 eV an atom; and C after AlI3, by 1.90 eV an atom. The model keeps such atoms on top, for another dose to remove, so a real film may be less pure, or that solid.", "self-limited growth, without the window's other conditions": {"rev-vdW-DF2": "75 to 400 °C", "r²SCAN+rVV10": "75 to 400 °C", "optB88-vdW": "75 to 400 °C", "RPBE": "175 to 400 °C"}}}